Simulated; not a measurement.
{"formula": "RbI", "space_group": "Fm-3m", "property": "relaxed structure and ground state", "method": {"name": "PBE", "program": "VASP 6.6.1", "in_general": "The crystal is relaxed with density functional theory in VASP, a plane-wave PAW code, using PBE, a GGA functional, with spin. DFT starts from a learned potential's guess (PET-MAD or PET-OMat) where that lies near the starting structure, and from the starting structure too where the guess goes far. A few collinear magnetic orders are tried wherever a moment survives, and the relaxation keeps the starting symmetry unless such an order lowers it. All this is at 0 K, for perfectly ordered crystals, without zero-point energy, spin–orbit coupling, a Hubbard U or long-range dispersion forces. VASP gives the energies, forces and stresses, and our own optimiser moves the atoms and the cell, with the stress corrected for the finite cutoff.", "caveats": ["Spin–orbit coupling, which is left out, may narrow this gap. In our tests on 207 iodides, pooled over methods from PBE and r²SCAN to hybrids and G₀W₀, it took 0.2 eV off the gap in the median, and up to 0.5."]}, "structure": {"cell": {"a": 7.49}, "sites": [["Rb", "4a", 0, 0, 0], ["I", "4b", 0.5, 0.5, 0.5]], "relaxed_in": "PBE", "starting_structure": "a measured one from the Crystallography Open Database", "before_relaxation": {"space_group": "Fm-3m", "cell": {"a": 7.329}, "sites": [["Rb", "4a", 0, 0, 0], ["I", "4b", 0.5, 0.5, 0.5]]}}, "values": {"volume_Å3_per_atom": 52.52, "density_g_per_cm3": 3.36, "formation_energy_eV_per_atom": -1.514, "band_gap_eV": 3.77, "least_direct_gap_eV": 3.77, "magnetic_order": "none"}, "measured": ["Measured at an unlisted temperature: a = 7.342 Å (Wyckoff, Crystal Structures, volume 1, 1963; COD 9008710). The relaxed volume is 6.2% larger.", "The calculation began from the structure of COD 9009738 (the Crystallography Open Database).", "That cell is probably in kX units, and so 0.2% too short, which makes its volume 0.6% too small."], "notes_on_the_results": {"notes": ["Relaxed RbI: space group Fm-3m, 2 atoms in the primitive cell, 52.52 Å³ per atom, 3.36 g/cm³", "Neighbours: Rb has 6 I at 3.74 Å [RbI₆ octahedron]. I has 6 Rb at 3.74 Å.", "Formation energy: −1.514 eV per atom, from bcc Rb (space group Im-3m) and solid I₂ (space group Cmce).", "Magnetism: no moments survive from a start with parallel spins.", "Band gap (PBE): 3.77 eV, direct, at Γ. Spin–orbit coupling, which is left out, may narrow this gap. In our tests on 207 iodides, pooled over methods from PBE and r²SCAN to hybrids and G₀W₀, it took 0.2 eV off the gap in the median, and up to 0.5."]}, "run_times": {"this_calculation": ["VASP, PBE single point (2 atoms, 4×4×4 k-mesh, spin-polarised, light settings): 11 s on 16 vCPUs (AMD EPYC).", "The learned potential PET-OMat, finite-difference Hessian to precondition DFT's relaxation, 2 runs (2 atoms): 6 to 12 s each on 4 vCPUs (AMD EPYC).", "VASP, PBE relaxation, 2 runs (2 atoms, 3 steps): 16 s (4×4×4 k-mesh) and 26 s (6×6×6 k-mesh) on 16 vCPUs.", "VASP, PBE single point with band energies (2 atoms, 5×5×5 k-mesh, bands at 31 k-points): 16 s on 16 vCPUs (AMD EPYC).", "Together these used 20 vCPU-minutes."]}}